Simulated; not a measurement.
{"formula": "Ru2Al3", "space_group": "I4/mmm", "property": "electric field gradients and quadrupole couplings", "method": {"name": "r²SCAN", "program": "dft", "known_error": "In our tests on 74 crystals, 83 quadrupole couplings of various elements lay typically 10% from the measured ones, and within 25% four times in five, though small ones can be far off."}, "notes": ["The gradients are for atoms at rest. Vzz is the tensor's principal value of largest size. A coupling is the size of eQVzz/h, for the isotope's tabulated quadrupole moment Q (Stone, IAEA, INDC(NDS)-0833, 2021). A site's number counts its element's sites in the structure's order."], "caution": "Some of these results are doubtful; see the notes after them.", "structure": {"cell": {"a": 3.077, "c": 14.282}, "sites": [["Ru", "4e", 0, 0, 0.3942], ["Al", "2a", 0, 0, 0], ["Al", "4e", 0, 0, 0.1939]], "relaxed_in": "r²SCAN", "starting_structure": "a calculated one from the Materials Project"}, "values": {"sites": {"Ru": {"Vzz_1e21_V_per_m2": -1.72, "asymmetry": 0.0, "isotope": "101Ru", "quadrupole_coupling_size_MHz": 19.2, "highest_NQR_line_MHz": 5.75}, "Al1": {"Vzz_1e21_V_per_m2": -0.31, "asymmetry": 0.0, "Vzz_axis": "along c (towards a neighbouring Al)", "isotope": "27Al", "quadrupole_coupling_size_MHz": 1.08, "highest_NQR_line_MHz": 0.325}, "Al2": {"Vzz_1e21_V_per_m2": -0.1, "asymmetry": 0.0, "Vzz_axis": "along c (towards a neighbouring Al)", "isotope": "27Al", "quadrupole_coupling_size_MHz": 0.356, "highest_NQR_line_MHz": 0.107}}}, "ground_state": {"method": "r²SCAN", "program": "dft", "energy_above_hull_meV_per_atom": 0, "magnetic_order": "none"}, "notes_on_the_results": {"notes": ["By Löwdin's projections, Al1's p orbital along the axis of Vzz holds 0.70 electrons, and the two across it 0.72 each on average; Al2's p orbital along the axis of Vzz holds 0.73 electrons, and the two across it 0.69 each on average. These counts move charge from anions to cations, so they compare only between sites with like neighbours, and to about 0.03 electron. So small an imbalance says little about the gradient.", "At Ru, a coarser mesh of k-points may change the gradient by up to a quarter, or by 0.04 × 10²¹ V/m² where it is small."]}, "run_times": {"this_property": ["r²SCAN single point with electric field gradients, 2 runs (5 atoms): 9 s (2,700 k-points) and 15 s (6,561 k-points) on 4 vCPUs (AMD EPYC).", "r²SCAN single point (5 atoms, 1,600 k-points): 5 s on 4 vCPUs (AMD EPYC).", "Together these used 1.9 vCPU-minutes."]}}